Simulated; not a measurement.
{"formula": "RbCuScBr6", "space_group": "P1", "property": "magnetic ordering temperature, exchange couplings and magnons", "method": {"name": "r²SCAN+U+rVV10 (U = 3 eV on Cu) fit to collinear orders' energies, with a classical Monte Carlo", "program": "The DFT code and UppASD 6.0.2", "known_error": "Our tests had too few crystals with such spins to give its error."}, "notes": ["The couplings are from the energies of collinear orders, with the relaxed crystal held. 20 runs were made, in cells of up to 36 atoms. The k-meshes have 20 to 48 points.", "The magnons are from linear spin-wave theory without anisotropy.", "Without a U, this fit gave KCuF₃ five times its measured temperature, so with spins on Cu its temperatures may be far too high.", "The Curie–Weiss temperature is much rougher than an ordering temperature, and can have the wrong sign where couplings compete.", "A coupling's neighbours are the number of such pairs that an atom of its first site has, on average.", "With the same couplings, quantum spins S would have mean-field and Curie–Weiss temperatures (S + 1)/S times as large as these classical ones.", "With a U the couplings and magnons may still be too strong. Classical spins order too low, which can hide that in the temperature.", "The remaining notes are on the crystal's structure and ground state.", "In our tests on five chlorides and bromides, the gap in r²SCAN with a U was up to 1.5 eV too narrow.", "r²SCAN+U+rVV10 can choose the wrong magnetic order, or give one to a crystal that really has none."], "caution": "Some of these results are doubtful; see the notes after them.", "values": {"neel_temperature_K": 5.3, "mean_field_temperature_K": 8.5, "curie_weiss_temperature_K": -4.5, "model_keeps_the_order": true, "magnon_bandwidth_meV": 5.4, "fastest_magnon_speed_km_per_s": 3.4, "slowest_magnon_speed_km_per_s": 1.2, "mean_spins_with_what_they_induce_μB": {"Cu": 1.0}, "chief_couplings": [{"pair": "Cu–Cu", "distance_Å": 6.59, "neighbours": 2, "spins": "opposed", "J_meV": -0.72}, {"pair": "Cu–Cu", "distance_Å": 6.63, "neighbours": 2, "spins": "parallel", "J_meV": 0.26}, {"pair": "Cu–Cu", "distance_Å": 8.87, "neighbours": 2, "spins": "opposed", "J_meV": -0.12}]}, "structure": {"cell": {"a": 6.59, "b": 6.628, "c": 6.997, "alpha": 94.31, "beta": 98.53, "gamma": 109.21}, "sites": [["Rb", "1a", 0, 0, 0], ["Cu", "1a", 0.8088, 0.3201, 0.438], ["Sc", "1a", 0.4216, 0.6206, 0.5085], ["Br", "1a", 0.0679, 0.5772, 0.249], ["Br", "1a", 0.1349, 0.2865, 0.629], ["Br", "1a", 0.4253, 0.8957, 0.7799], ["Br", "1a", 0.4967, 0.3559, 0.2291], ["Br", "1a", 0.6695, 0.9236, 0.3312], ["Br", "1a", 0.7311, 0.5169, 0.7204]], "relaxed_in": "r²SCAN+U+rVV10 (U = 3 eV on Cu)", "starting_structure": "a calculated one from the Alexandria database"}, "ground_state": {"method": "r²SCAN+U+rVV10", "program": "dft", "energy_above_hull_meV_per_atom": 51, "magnetic_order": "antiferromagnetic"}, "notes_on_the_results": {"notes": ["They are fitted to E = −Σ J e·e over pairs of unit vectors, so a positive J favours parallel spins. There are 7 couplings, out to 9.3 Å, which take in those of longer bonds. Of the couplings, 4 are too small to tell from none, and taken as none. The fit misses the energies by 0.09 meV per spin, where those energies span 2.2 meV per spin. So large a misfit could hide weak couplings that matter, so the results are rough.", "All of one atom's couplings add up to: Cu +2.20 meV. In such a sum each counts as positive where it favours this order. In the model, parallel spins lie 1.7 meV per spin above this order, with the structure held.", "In the model this order is stable against every small turn, so no spiral, canting or other order lies lower.", "The remaining notes are on the crystal's structure and ground state.", "The crystal's relaxation moved far from the starting structure."]}, "run_times": {"this_property": ["r²SCAN+U+rVV10 single point, 20 runs (spin-polarised): from 21 s (18 atoms, 40 k-points) to 2.2 min (36 atoms, 24 k-points) on 16 vCPUs, summing to 18 min.", "UppASD, classical Heisenberg Monte Carlo temperature scan with the model's ground state and spin waves (2 spins and 6 couplings per cell, supercells of some thousands of spins): 22 s on 16 vCPUs (AMD EPYC).", "Together these used 5.0 vCPU-hours."]}}